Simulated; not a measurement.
{"formula": "C16H16N2O2S", "space_group": "P-1", "property": "band gap", "method": {"name": "HSE06, without phonons or spin–orbit coupling, but for the values that name the coupling", "program": "dft", "known_error": ""}, "notes": ["Coordinates of k are in the reciprocal axes of the conventional cell."], "values": {"band_gap_eV": 3.2, "gap_type": "indirect", "valence_top_at": "Γ", "conduction_bottom_at": "zone-boundary point k = (0.5, 0, −0.5)", "least_direct_gap_eV": 3.36, "least_direct_gap_at": "zone-boundary point k = (0, 0.5, 0)", "band_gap_with_spin_orbit_eV": 3.2}, "structure": {"cell": {"a": 6.082, "b": 10.015, "c": 11.504, "alpha": 94.21, "beta": 93.44, "gamma": 94.38}, "sites": [["C", "2i", -0.0015, 0.1462, 0.095], ["C", "2i", 0.0032, 0.1344, 0.6923], ["C", "2i", 0.0222, 0.2807, 0.28], ["C", "2i", 0.0653, 0.3859, 0.8103], ["C", "2i", 0.0886, 0.8186, 0.7985], ["C", "2i", 0.119, 0.6974, 0.167], ["C", "2i", 0.1494, 0.8256, 0.2282], ["C", "2i", 0.1849, 0.2193, 0.6714], ["C", "2i", 0.2006, 0.2066, 0.0687], ["C", "2i", 0.2156, 0.3461, 0.7307], ["C", "2i", 0.2236, 0.3413, 0.2511], ["C", "2i", 0.2451, 0.4855, 0.425], ["C", "2i", 0.2744, 0.6464, 0.081], ["C", "2i", 0.3153, 0.3033, 0.1466], ["C", "2i", 0.3421, 0.9192, 0.2084], ["C", "2i", 0.3929, 0.9067, 0.6815], ["H", "2i", 0.0183, 0.9651, 0.3531], ["H", "2i", 0.0488, 0.6916, 0.6391], ["H", "2i", 0.0957, 0.9262, 0.9669], ["H", "2i", 0.0888, 0.4856, 0.8551], ["H", "2i", 0.0844, 0.5234, 0.4048], ["H", "2i", 0.227, 0.4044, 0.4834], ["H", "2i", 0.2407, 0.5382, 0.0626], ["H", "2i", 0.2535, 0.6948, -0.0005], ["H", "2i", 0.2704, 0.1775, -0.013], ["H", "2i", 0.2998, 0.1872, 0.6084], ["H", "2i", 0.3556, 0.4147, 0.7149], ["H", "2i", 0.3571, 0.5672, 0.4665], ["H", "2i", 0.364, 0.9478, 0.8502], ["H", "2i", 0.362, 0.9821, 0.3837], ["H", "2i", 0.4471, 0.6679, 0.1126], ["H", "2i", 0.4736, 0.3513, 0.1278], ["O", "2i", 0.3405, 0.4406, 0.3206], ["O", "2i", 0.4268, 0.9226, 0.1141], ["N", "2i", 0.2907, 0.8884, 0.7796], ["N", "2i", 0.4209, 0.003, 0.3053], ["S", "2i", 0.3172, 0.837, 0.5467]], "relaxed_in": "r²SCAN+rVV10", "starting_structure": "a measured one from the Crystallography Open Database"}, "ground_state": {"method": "r²SCAN+rVV10", "program": "dft", "energy_above_hull_meV_per_atom": 184, "band_gap_eV": 2.48, "magnetic_order": "none"}, "notes_on_the_results": {"notes": ["Spin–orbit coupling doesn't change the gap in r²SCAN on this structure, and so is taken not to change HSE06's.", "The remaining notes are on the crystal's structure and ground state.", "Its volume ends 6% smaller than in the measured structure from which it began. The calculation leaves out thermal and zero-point expansion."]}, "run_times": {"this_property": ["HSE06 single point with band energies (74 atoms, 16 k-points, bands at 5 k-points): 67 s on 32 vCPUs (Intel Xeon).", "r²SCAN single point, 2 runs (74 atoms): 11 s (16 k-points) and 32 s (60 k-points) on 16 vCPUs (Intel Xeon).", "r²SCAN single point with band energies, 2 runs (74 atoms, 16 k-points): 26 s (bands at 45 k-points) and 33 s (bands at 61 k-points) on 16 vCPUs (Intel Xeon).", "r²SCAN+SOC single point with band energies (74 atoms, 16 k-points, with a search for the band edges over many further k-points): 46 s on 16 vCPUs (Intel Xeon).", "Together these used 75 vCPU-minutes.", "Of these, the runs added for a study of the band edges with spin–orbit coupling (methods run: r²SCAN, r²SCAN+SOC) used 39 vCPU-minutes.", "A calculation may also rest on runs that weren't added for it."]}}